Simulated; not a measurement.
{"formula": "Pd2As", "space_group": "Cmc2_1", "property": "Bader charges", "method": {"name": "r²SCAN, with Bader's analysis of the density", "program": "our DFT code", "known_error": "In our tests on over 100 crystals, our DFT code's and VASP's mean charges of an element differed by 0.01 e in the median, and by about 0.3 e at most, in perchlorates, where our DFT code's match a calculation with all the electrons."}, "notes": ["Sites are numbered by element in the order of the structure's list, and are given only where an element's atoms differ by 0.05 e or more.", "A Bader charge is not an oxidation state: in a salt it's usually smaller, and in an alloy it also counts how the atoms share the space.", "Our own script averages the atoms' charges, and gives any maximum of the density on a bond between two like atoms of a non-metal or metalloid to those atoms.", "Electrons between the atoms, as in an electride, count as an atom's unless the density has a maximum there."], "values": {"mean_charges_e": {"Pd": -0.06, "As": 0.12}, "charges_of_unlike_sites_e": {"Pd1": -0.02, "Pd2": -0.04, "Pd3": -0.1, "Pd4": -0.07}, "mean_basin_volumes_Å3": {"Pd": 15.8, "As": 15.3}}, "structure": {"cell": {"a": 3.384, "b": 16.879, "c": 6.575}, "sites": [["Pd", "4a", 0, 0.04, 0], ["Pd", "4a", 0, 0.1677, 0.3727], ["Pd", "4a", 0, 0.3233, 0.5218], ["Pd", "4a", 0, 0.4161, 0.159], ["As", "4a", 0, 0.2016, 0.7533], ["As", "4a", 0, 0.4414, 0.7866]], "relaxed_in": "r²SCAN", "starting_structure": "a measured one from the Crystallography Open Database"}, "ground_state": {"method": "r²SCAN", "program": "our DFT code", "energy_above_hull_meV_per_atom": 1, "magnetic_order": "none"}, "run_times": {"this_property": ["Our DFT code, r²SCAN single point with Bader charges (12 atoms, 450 k-points): 63 s on 4 vCPUs (AMD EPYC)."]}}